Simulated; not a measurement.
{"formula": "CsSrCl3", "space_group": "Pm-3m", "property": "band gap under pressure", "method": {"name": "r²SCAN+rVV10, from cells of slightly less and more volume with the shape and atoms relaxed, at 0 K", "program": "dft", "known_error": "In our tests of r²SCAN on nine mostly stiff crystals without moments, the gap's dE/d ln V was on average 1.0 eV from the measured one and its dE/dP 7 meV per GPa, though a soft crystal's error per GPa can be many times that."}, "notes": ["The remaining notes are on the crystal's structure and ground state.", "The gap of a halide in r²SCAN+rVV10 is typically 25 to 35% too narrow, by our tests."], "caution": "The crystal's structure or ground state is in some doubt; see the notes after the results.", "values": {"gap_slope_with_pressure_meV_per_GPa": 126, "gap_slope_with_log_volume_eV": -3.13, "least_direct_gap_slope_with_log_volume_eV": -2.76, "hydrostatic_bulk_modulus_GPa": 24.9}, "structure": {"cell": {"a": 5.624}, "sites": [["Cs", "1a", 0, 0, 0], ["Sr", "1b", 0.5, 0.5, 0.5], ["Cl", "3c", 0, 0.5, 0.5]], "relaxed_in": "r²SCAN+rVV10", "starting_structure": "a calculated one from the Materials Cloud three-dimensional crystals database, as copied in the data set Massive Atomic Diversity"}, "ground_state": {"method": "r²SCAN+rVV10", "program": "dft", "energy_above_hull_meV_per_atom": 36, "band_gap_eV": 5.71, "magnetic_order": "none"}, "notes_on_the_results": {"notes": ["With 2% less and more volume (steps of 0.02 in ln V), and the shape and atoms relaxed, the pressure changes by +0.52 and −0.47 GPa, which is a bulk modulus of 24.9 GPa.", "The r²SCAN+rVV10 gap changes by +63 meV when squeezed and by −62 meV when stretched, so dE/d ln V is −3.13 eV and dE/dP is 125.7 meV per GPa.", "The least direct gap changes by +55 meV when squeezed and by −55 meV when stretched, so its dE/d ln V is −2.76 eV and its dE/dP is 110.9 meV per GPa.", "The remaining notes are on the crystal's structure and ground state.", "Another structure of this formula, one from the Materials Project in space group Pnma, lies 17 meV per atom below the crystal."]}, "run_times": {"this_property": ["r²SCAN+rVV10 relaxation in a fixed cell (5 atoms, 256 k-points, 1 step): 8 s on 4 vCPUs (Intel Xeon 6975P-C).", "r²SCAN+rVV10 relaxation in a fixed cell, 2 runs (5 atoms, 256 k-points, 1 step): 8 s each on 4 vCPUs (AMD EPYC).", "r²SCAN+rVV10 single point with band energies, 3 runs (5 atoms, 54 k-points): from 7 s (bands at 18 k-points) to 8 s (bands at 26 k-points) on 4 vCPUs (AMD EPYC), summing to 23 s.", "Together these used 3.1 vCPU-minutes."]}}